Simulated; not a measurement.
{"formula": "BiSeI", "space_group": "Pnma", "property": "orbital make-up of the electronic states", "method": {"name": "r²SCAN+rVV10, with Löwdin's projections of the states", "program": "our DFT code", "known_error": "In our tests on 61 crystals, our DFT code and VASP agreed within 0.05 eV on a centre and 1 point on a share nine times in ten, but another choice of orbitals often changes a share by 10 to 60% of itself, and typically moves a centre by 0.1 eV, or by 0.3 for an early metal's d and 0.7 for a metal's p."}, "notes": ["Our DFT code projects the states on free atoms' orbitals, made orthogonal by Löwdin's method, and our own script averages over energy, so counts and shares are approximate.", "A shell's centre is the mean energy of the middle 80% of its filled states, over all its element's atoms, and its marks are the means around their 10% and 90% points. Its count includes its share of the bonds, so a formally empty shell has one too.", "Energies are from the valence-band top, and states are counted down to −17 eV. A shell may have gaps between its marks, so its centre is a mean and needn't be a level. Weight in a distant band can pull a mark far out, and the centre too.", "The shares of the highest filled and the lowest empty state are means over any states that are degenerate with them. Those within 0.3 eV can differ, since a flatter band nearby can outweigh that state.", "The rest of the states lies in shells that aren't named, such as most elements' outer s, or in no orbital, as between the atoms.", "These states are calculated without spin–orbit coupling, which would split Bi 6p, I 5p and Se 4p.", "The remaining notes are on the crystal's structure and ground state.", "Without spin–orbit coupling, the gap in r²SCAN+rVV10 of a compound of Pb, Bi or Po can be far wider than the real one, as it is in PbTe and Bi₂Te₃.", "With spin–orbit coupling a gap in r²SCAN+rVV10 is usually too narrow, so it needn't be nearer the real one than the gap without."], "structure": {"cell": {"a": 8.795, "b": 4.226, "c": 10.663}, "sites": [["Bi", "4c", 0.1256, 0.25, 0.1285], ["Se", "4c", 0.3313, 0.25, 0.4511], ["I", "4c", 0.0152, 0.25, 0.6735]], "relaxed_in": "r²SCAN+rVV10", "starting_structure": "a measured one from the Crystallography Open Database"}, "values": {"filled_shells": {"Bi 6s": {"electrons_per_atom": 1.9, "centre_eV": -10.06, "lower_mark_eV": -13.2, "upper_mark_eV": -4.6}, "Bi 6p": {"electrons_per_atom": 2.3, "centre_eV": null, "lower_mark_eV": null, "upper_mark_eV": -1.2}, "Se 4p": {"electrons_per_atom": 4.4, "centre_eV": -1.98, "lower_mark_eV": -4.9, "upper_mark_eV": -0.4}, "I 5p": {"electrons_per_atom": 5.3, "centre_eV": -1.48, "lower_mark_eV": -3.4, "upper_mark_eV": -0.4}}, "shares_within_0.3_eV_of_the_valence_band_top_percent": {"I 5p": 50, "Se 4p": 40, "Bi 6p": 5, "Bi 6s": 3, "the rest": 2}, "shares_within_0.3_eV_of_the_conduction_band_bottom_percent": {"Bi 6p": 66, "I 5p": 11, "Se 4p": 10, "Bi 6s": 1, "the rest": 12}, "shares_of_the_highest_filled_state_percent": {"I 5p": 51, "Se 4p": 41, "Bi 6s": 4, "Bi 6p": 2, "the rest": 2}, "shares_of_the_lowest_empty_state_percent": {"Bi 6p": 70, "I 5p": 8, "Se 4p": 6, "Bi 6s": 1, "the rest": 15}}, "ground_state": {"method": "r²SCAN+rVV10", "program": "our DFT code", "energy_above_hull_meV_per_atom": 0, "magnetic_order": "none"}, "notes_on_the_results": {"notes": ["Part of Bi 6p lies far down, among the s bands, which pull its lower mark down to −9.9 eV, and can pull its centre too, which comes out at −3.27 eV, so neither is given as a value."]}, "run_times": {"this_property": ["Our DFT code, r²SCAN+rVV10 single point with density of states (12 atoms, 54 k-points, 546-point k-mesh for the density of states): 26 s on 16 vCPUs (AMD EPYC)."]}}